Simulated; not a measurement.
{"formula": "NpC", "space_group": "R-3m", "property": "Bader charges", "method": {"name": "r²SCAN, with Bader's analysis of the density", "program": "our DFT code", "known_error": "In our tests on over 100 crystals, our DFT code's and VASP's mean charges of an element differed by 0.01 e in the median, and by about 0.3 e at most, in perchlorates, where our DFT code's match a calculation with all the electrons."}, "notes": ["A Bader charge is not an oxidation state: in a salt it's usually smaller, and in an alloy it also counts how the atoms share the space.", "Our own script averages the atoms' charges, and gives any maximum of the density on a bond between two like atoms of a non-metal or metalloid to those atoms.", "Electrons between the atoms, as in an electride, count as an atom's unless the density has a maximum there.", "The values leave out spin–orbit coupling.", "The remaining notes are on the crystal's structure and ground state.", "A partly filled 5f shell has several states in r²SCAN, and a calculation can end in one that is up to 0.1 eV per atom above the lowest, with another gap and another ranking of the magnetic orders. In our tests, r²SCAN's volumes for metals with moments on uranium, plutonium or americium ran from 6% too small to 15% too large. An order of the 5f electrons can distort a crystal far more here than it really does: in our tests it strained a cubic one by 3.5%.", "The ground state's moments on neptunium are the spins alone, without the orbital moments that spin–orbit coupling brings. The real moments on neptunium, and their order, may be quite different, and in many such metals they vanish.", "DFT can miss strong correlation in the 5f bands of neptunium, so the real states at the Fermi level may be quite different.", "r²SCAN can give a metal moments that are too large, or that the real one lacks, and can choose the wrong order."], "caution": "The crystal's structure or ground state is in some doubt; see the notes after the results.", "structure": {"cell": {"a": 3.494, "c": 9.084}, "sites": [["Np", "3a", 0, 0, 0], ["C", "3b", 0, 0, 0.5]], "relaxed_in": "r²SCAN", "starting_structure": "a calculated one from the Materials Project"}, "values": {"mean_charges_e": {"Np": 1.73, "C": -1.73}, "mean_basin_volumes_Å3": {"Np": 18.1, "C": 14.0}}, "ground_state": {"method": "r²SCAN", "program": "our DFT code", "energy_above_hull_meV_per_atom": 116, "magnetic_order": "ferromagnetic", "kind_of_order_is_decided_in_this_method": false}, "notes_on_the_results": {"notes": ["The remaining notes are on the crystal's structure and ground state.", "The crystal's relaxation began in space group Fm-3m with 2 atoms in the primitive cell, and didn't keep that symmetry.", "The magnetic order is undecided, since an order that lay near or below parallel spins in rougher runs has no final run on this structure.", "Spin–orbit coupling takes the ground state's density of states at the Fermi level from 0.67 to 0.88 per eV per atom. So large a change may come from a sharp peak, and is then unreliable."]}, "run_times": {"this_property": ["Our DFT code, r²SCAN single point with Bader charges (8 atoms, 2,000 k-points, spin-polarised): 59 s on 16 vCPUs (AMD EPYC)."]}}